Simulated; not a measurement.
{"material": "PdSn₃ on InP(001)", "family": "metallic compounds on III–V and II–VI semiconductors", "design": {"semiconductor": "InP", "face": "(001)", "contact": "PdSn3"}, "name": "PdSn₃ on InP(001)", "semiconductor": "InP", "semiconductor_face": "(001)", "contact": "PdSn3", "contact_structure": "relaxed from COD 1536193", "contact_space_group": "Cmce", "spin": "none, so any magnetic order is left out", "terminating_element": null, "segregated_element": null, "method": "Periodic cells of alternating semiconductor and contact, each with two interfaces and its own orientation of the contact, which takes the strain. The learned potential PET-MAD chose each cell's endings and arrangement. Our DFT code then relaxed all but the semiconductor's middle in r²SCAN (PAW, 480 eV). A barrier joins r²SCAN's Fermi level to the bulk's HSE06 band edges through the electrostatic potential in that middle, with spin–orbit coupling in the valence edge. It and the interface energy are means of the cell's two interfaces. The interface energy is against the bulk semiconductor and the strained contact, whose strain energy is the learned potential's, at the chemical potentials given, which are in the middle of any range that is left free, and against the pure element for any added atoms. That with no reservoir has each cell at the potentials that favour it least, of those that the two crystals allow. A relaxation has settled once its forces are under 0.12 eV/Å and the next step promises under 0.03 eV, or once they are under 0.35 eV/Å and two steps have gained under 0.03 eV.", "check_against_measurements": {"summary": "This method failed its comparison with measurements on such contacts. Against 47 published barriers of cleanly laid contacts on III–V crystals, nearly all pure metals and two on an antimony-covered face, it was 0.30 eV off (root mean square), and 0.19 eV too low on average. The difference between two contacts on one crystal was 0.22 eV off, which is worse than the 0.17 eV of predicting none, though the difference between two semiconductors under one metal did beat that. These compounds, the ordered alloys and interface energies are unchecked. So these values are this method's, and aren't known to be a real contact's.", "properties": {}}, "notes": ["with one cell, the barrier is that of the arrangement found, and another search could give a different one", "every interface is clean and at 0 K; the search lets the outer 3 to 4 Å of each crystal mix, which for a reactive metal can take up most or all of the contact, as that may be only 11 Å thick", "the search is short and can miss the lowest arrangement, and the barriers have no image lowering or band bending", "the k-mesh is shifted to leave out the zone's centre, so states at a band's very edge aren't sampled; a negative barrier means that the Fermi level lies in the band, and its size is rough", "VASP supplied the band edges' small steps from the k-mesh to the true extrema, and the spin–orbit shift"], "electron_barrier_eV": 0.43, "hole_barrier_eV": 0.91, "hse06_band_gap_eV": 1.34, "interface_energy_J_per_m2": 0.74, "interface_energy_with_no_reservoir_J_per_m2": 1.1, "values_are": "means over the cells", "cells_without_a_result": 0, "barrier_standard_error_eV": 0.14, "barrier_standard_error_is": "from the 0.14 eV by which such a contact's cells usually scatter", "chemical_potentials_against_the_elements_eV": {"In": -0.38, "P": -0.38, "Pd": -0.6, "Sn": -0.2}, "cells": [{"contact_face": "(100)", "contact_strains_percent": [1.8, 1.0], "area_angstrom2": 87.1, "formula": "In40P35Pd22Sn56", "electron_barrier_eV": 0.43, "hole_barrier_eV": 0.91, "interface_energy_J_per_m2": 0.74, "rough_electron_barriers_at_the_semiconductors_upper_and_lower_faces_from_the_field_in_its_middle_eV": [0.35, 0.51], "k_mesh": [4, 4, 1], "largest_force_eV_per_angstrom": 0.058, "relaxation_settled": true, "thickest_mixed_layer_angstrom": 0.0, "contact_atoms": 78, "contact_atoms_over_3.6_angstrom_from_the_semiconductors": 60, "structure_from_the_learned_potential": {"lattice_angstrom": [[4.174, 8.349, 0.0], [-8.349, 4.174, 0.0], [1.078, -4.35, 43.307]], "species": ["Sn", "Sn", "Sn", "Sn", "Sn", "Sn", "Sn", "Sn", "Pd", "Pd", "Pd", "Pd", "Sn", "Sn", "Sn", "Sn", "Sn", "Sn", "Sn", "Sn", "Pd", "Pd", "In", "In", "In", "In", "In", "P", "P", "P", "P", "P", "In", "In", "In", "In", "In", "P", "P", "P", "P", "P", "In", "In", "In", "In", "In", "P", "P", "P", "P", "P", "In", "In", "In", "In", "In", "P", "P", "P", "P", "P", "In", "In", "In", "In", "In", "P", "P", "P", "P", "P", "In", "In", "In", "In", "In", "P", "P", "P", "P", "P", "In", "In", "In", "In", "In", "P", "P", "P", "P", "P", "In", "In", "In", "In", "In", "Sn", "Pd", "Pd", "Sn", "Pd", "Sn", "Pd", "Sn", "Sn", "Sn", "Sn", "Sn", "Sn", "Sn", "Sn", "Sn", "Sn", "Sn", "Sn", "Sn", "Pd", "Pd", "Pd", "Pd", "Sn", "Sn", "Sn", "Sn", "Sn", "Sn", "Sn", "Sn", "Pd", "Pd", "Pd", "Pd", "Sn", "Sn", "Sn", "Sn", "Sn", "Sn", "Sn", "Sn", "Sn", "Sn", "Sn", "Sn", "Sn", "Sn", "Sn", "Sn", "Pd", "Pd", "Pd", "Pd"], "cartesian_positions_angstrom": [[-2.139, 8.127, -15.99], [1.298, 4.537, -15.977], [1.41, 8.081, -15.993], [-4.908, 5.932, -15.851], [-0.795, 10.806, -15.867], [-4.274, 10.862, -15.862], [-2.161, 4.545, -15.823], [-0.052, 1.838, -15.734], [-0.379, 6.403, -14.808], [-6.705, 4.196, -14.441], [-2.507, 2.085, -14.42], [-4.592, 8.31, -14.308], [-2.806, 6.529, -13.204], [2.025, 5.963, -13.208], [-4.226, 3.876, -13.072], [-6.468, 6.646, -13.005], [-0.076, 8.685, -13.024], [-2.852, 10.079, -13.0], [3.401, 8.69, -12.783], [-0.922, 3.503, -12.541], [-0.409, 6.14, -12.072], [-6.583, 4.115, -11.595], [-2.477, 2.09, -10.372], [-5.283, 6.346, -10.29], [-1.263, 10.319, -10.289], [-2.313, 6.27, -10.172], [1.395, 6.207, -10.174], [-6.247, 4.195, -9.076], [2.069, 8.321, -8.9], [-6.245, 8.313, -8.872], [-2.053, 8.4, -8.783], [-2.092, 4.123, -8.784], [0.036, 8.332, -7.318], [-4.201, 4.182, -7.387], [-4.184, 8.45, -7.36], [0.036, -0.013, -7.512], [0.016, 4.087, -7.358], [-4.184, 2.099, -5.89], [-4.187, 6.3, -5.927], [-4.168, 10.509, -5.898], [0.008, 2.009, -5.911], [0.01, 6.21, -5.898], [2.087, 6.262, -4.428], [-2.087, 2.087, -4.428], [-2.087, 6.262, -4.428], [-2.087, 10.436, -4.428], [-6.262, 6.262, -4.428], [2.087, 8.349, -2.952], [-2.087, 4.174, -2.952], [-2.087, 8.349, -2.952], [-6.262, 4.174, -2.952], [2.087, 4.174, -2.952], [-4.174, 8.349, -1.476], [0.0, 0.0, -1.476], [0.0, 4.174, -1.476], [0.0, 8.349, -1.476], [-4.174, 4.174, -1.476], [-4.174, 10.436, 0.0], [0.0, 2.087, 0.0], [0.0, 6.262, 0.0], [-4.174, 2.087, 0.0], [-4.174, 6.262, 0.0], [-2.087, 6.262, 1.476], [-2.087, 10.436, 1.476], [-6.262, 6.262, 1.476], [2.087, 6.262, 1.476], [-2.087, 2.087, 1.476], [-2.087, 8.349, 2.952], [-6.262, 4.174, 2.952], [2.087, 4.174, 2.952], [2.087, 8.349, 2.952], [-2.087, 4.174, 2.952], [0.0, 4.174, 4.428], [0.0, 8.349, 4.428], [-4.174, 4.174, 4.428], [-4.174, 8.349, 4.428], [0.0, 0.0, 4.428], [-0.04, 6.264, 5.909], [-4.1, 2.078, 5.908], [-4.204, 6.257, 5.927], [-4.181, 10.44, 5.888], [0.0, 2.092, 5.916], [-6.293, 6.237, 7.421], [2.062, 6.299, 7.348], [-2.038, 2.098, 7.453], [-2.124, 6.252, 7.404], [-2.05, 10.401, 7.292], [2.055, 4.216, 8.843], [-6.313, 4.074, 8.833], [-2.079, 8.368, 8.854], [2.131, 8.338, 8.932], [-2.103, 4.194, 8.953], [-4.185, 8.798, 10.225], [-4.264, 4.155, 10.345], [0.016, 4.609, 10.392], [0.023, 8.504, 10.382], [-4.186, 11.906, 10.428], [-7.298, 6.081, 11.535], [-0.64, 6.58, 12.046], [-4.165, 9.932, 12.601], [-4.095, 2.278, 12.608], [-4.909, 4.915, 12.885], [1.678, 6.548, 13.116], [0.311, 4.06, 13.107], [-1.948, 8.561, 13.207], [-5.321, 7.573, 13.183], [-1.326, 1.898, 13.503], [-2.306, 5.129, 13.436], [-7.3, 3.817, 13.516], [-2.151, 3.38, 16.066], [-4.247, 9.681, 15.669], [-0.054, 0.69, 16.113], [-2.129, 6.842, 15.962], [-0.661, 9.723, 15.862], [1.221, 3.483, 15.745], [1.257, 6.928, 16.014], [-4.9, 4.81, 15.695], [1.672, 9.261, 17.432], [-4.621, 7.205, 17.199], [-0.398, 5.118, 17.39], [-2.47, 11.336, 17.265], [-0.114, 7.578, 18.914], [-6.326, 5.469, 18.692], [-0.684, 2.673, 18.909], [-2.811, 8.927, 18.668], [3.411, 7.483, 18.869], [-2.87, 5.444, 18.805], [-4.209, 2.722, 18.842], [2.074, 4.784, 18.712], [-2.47, 11.387, 20.25], [-0.382, 5.129, 20.316], [1.712, 9.298, 20.344], [-4.544, 7.21, 20.22], [-2.147, 3.402, 21.708], [-4.164, 9.608, 21.655], [1.368, 6.849, 21.721], [-4.947, 4.8, 21.649], [-0.012, 0.58, 21.687], [-2.142, 6.858, 21.674], [-0.741, 9.671, 21.692], [1.391, 3.408, 21.641], [-1.057, 10.676, 24.528], [1.02, 4.454, 24.454], [1.01, 7.898, 24.541], [-5.215, 5.811, 24.473], [-3.828, 8.664, 24.532], [-1.793, 2.36, 24.499], [-1.808, 5.857, 24.522], [-3.876, 12.072, 24.495], [-1.42, 8.267, 25.915], [0.682, 2.006, 25.712], [-3.518, 4.088, 25.98], [2.75, 6.182, 25.919]]}, "structure_relaxed_in_r2scan": {"lattice_angstrom": [[4.174, 8.349, 0.0], [-8.349, 4.174, 0.0], [1.044, -4.336, 43.338]], "species": ["Sn", "Sn", "Sn", "Sn", "Sn", "Sn", "Sn", "Sn", "Pd", "Pd", "Pd", "Pd", "Sn", "Sn", "Sn", "Sn", "Sn", "Sn", "Sn", "Sn", "Pd", "Pd", "In", "In", "In", "In", "In", "P", "P", "P", "P", "P", "In", "In", "In", "In", "In", "P", "P", "P", "P", "P", "In", "In", "In", "In", "In", "P", "P", "P", "P", "P", "In", "In", "In", "In", "In", "P", "P", "P", "P", "P", "In", "In", "In", "In", "In", "P", "P", "P", "P", "P", "In", "In", "In", "In", "In", "P", "P", "P", "P", "P", "In", "In", "In", "In", "In", "P", "P", "P", "P", "P", "In", "In", "In", "In", "In", "Sn", "Pd", "Pd", "Sn", "Pd", "Sn", "Pd", "Sn", "Sn", "Sn", "Sn", "Sn", "Sn", "Sn", "Sn", "Sn", "Sn", "Sn", "Sn", "Sn", "Pd", "Pd", "Pd", "Pd", "Sn", "Sn", "Sn", "Sn", "Sn", "Sn", "Sn", "Sn", "Pd", "Pd", "Pd", "Pd", "Sn", "Sn", "Sn", "Sn", "Sn", "Sn", "Sn", "Sn", "Sn", "Sn", "Sn", "Sn", "Sn", "Sn", "Sn", "Sn", "Pd", "Pd", "Pd", "Pd"], "cartesian_positions_angstrom": [[-2.087, 8.157, -16.01], [1.275, 4.496, -16.0], [1.449, 8.052, -16.017], [-4.86, 5.897, -15.926], [-0.781, 10.79, -15.916], [-4.273, 10.881, -15.918], [-2.16, 4.582, -15.91], [-0.011, 1.844, -15.784], [-0.358, 6.419, -14.791], [-6.666, 4.186, -14.488], [-2.497, 2.109, -14.512], [-4.581, 8.344, -14.382], [-2.836, 6.547, -13.178], [2.02, 5.962, -13.193], [-4.207, 3.857, -13.08], [-6.463, 6.66, -13.034], [-0.057, 8.709, -12.978], [-2.86, 10.072, -12.989], [3.425, 8.697, -12.81], [-0.964, 3.455, -12.511], [-0.429, 6.118, -12.082], [-6.571, 4.104, -11.627], [-2.503, 2.093, -10.324], [-5.271, 6.33, -10.296], [-1.261, 10.345, -10.243], [-2.308, 6.269, -10.144], [1.397, 6.217, -10.167], [-6.255, 4.212, -9.059], [2.069, 8.325, -8.885], [-6.246, 8.304, -8.888], [-2.072, 8.41, -8.775], [-2.101, 4.123, -8.754], [0.023, 8.33, -7.314], [-4.217, 4.188, -7.373], [-4.2, 8.451, -7.357], [0.036, -0.012, -7.498], [0.025, 4.085, -7.361], [-4.184, 2.099, -5.887], [-4.19, 6.303, -5.92], [-4.17, 10.509, -5.893], [0.007, 2.012, -5.906], [0.01, 6.209, -5.899], [2.087, 6.262, -4.428], [-2.087, 2.087, -4.428], [-2.087, 6.262, -4.428], [-2.087, 10.436, -4.428], [-6.262, 6.262, -4.428], [2.087, 8.349, -2.952], [-2.087, 4.174, -2.952], [-2.087, 8.349, -2.952], [-6.262, 4.174, -2.952], [2.087, 4.174, -2.952], [-4.174, 8.349, -1.476], [0.0, 0.0, -1.476], [0.0, 4.174, -1.476], [0.0, 8.349, -1.476], [-4.174, 4.174, -1.476], [-4.174, 10.436, 0.0], [0.0, 2.087, 0.0], [0.0, 6.262, 0.0], [-4.174, 2.087, 0.0], [-4.174, 6.262, 0.0], [-2.087, 6.262, 1.476], [-2.087, 10.436, 1.476], [-6.262, 6.262, 1.476], [2.087, 6.262, 1.476], [-2.087, 2.087, 1.476], [-2.087, 8.349, 2.952], [-6.262, 4.174, 2.952], [2.087, 4.174, 2.952], [2.087, 8.349, 2.952], [-2.087, 4.174, 2.952], [0.0, 4.174, 4.428], [0.0, 8.349, 4.428], [-4.174, 4.174, 4.428], [-4.174, 8.349, 4.428], [0.0, 0.0, 4.428], [-0.03, 6.265, 5.905], [-4.102, 2.082, 5.907], [-4.2, 6.259, 5.923], [-4.175, 10.442, 5.885], [-0.01, 2.095, 5.904], [-6.303, 6.234, 7.398], [2.074, 6.306, 7.345], [-2.038, 2.116, 7.454], [-2.114, 6.254, 7.396], [-2.047, 10.414, 7.3], [2.046, 4.209, 8.819], [-6.32, 4.098, 8.826], [-2.066, 8.371, 8.838], [2.158, 8.353, 8.905], [-2.092, 4.216, 8.957], [-4.19, 8.693, 10.22], [-4.271, 4.285, 10.338], [0.033, 4.614, 10.4], [0.054, 8.474, 10.347], [-4.181, 11.934, 10.449], [-7.341, 6.116, 11.596], [-0.673, 6.603, 12.032], [-4.154, 9.974, 12.492], [-4.107, 2.32, 12.49], [-4.944, 4.979, 12.907], [1.681, 6.54, 13.038], [0.277, 4.113, 13.138], [-1.934, 8.649, 13.159], [-5.32, 7.642, 13.234], [-1.393, 1.97, 13.514], [-2.337, 5.196, 13.446], [-7.287, 3.799, 13.543], [-2.112, 3.352, 16.084], [-4.156, 9.609, 15.674], [-0.066, 0.657, 16.108], [-2.114, 6.819, 15.975], [-0.679, 9.675, 15.902], [1.26, 3.451, 15.797], [1.297, 6.898, 15.985], [-4.882, 4.774, 15.726], [1.687, 9.214, 17.48], [-4.598, 7.177, 17.27], [-0.351, 5.109, 17.399], [-2.456, 11.314, 17.297], [-0.132, 7.563, 18.898], [-6.341, 5.453, 18.73], [-0.655, 2.624, 18.89], [-2.778, 8.893, 18.718], [3.398, 7.44, 18.874], [-2.87, 5.386, 18.809], [-4.18, 2.71, 18.817], [2.091, 4.79, 18.743], [-2.474, 11.372, 20.255], [-0.411, 5.107, 20.297], [1.708, 9.283, 20.359], [-4.556, 7.19, 20.237], [-2.18, 3.39, 21.709], [-4.143, 9.587, 21.667], [1.351, 6.828, 21.716], [-4.936, 4.788, 21.652], [-0.006, 0.582, 21.67], [-2.142, 6.857, 21.674], [-0.749, 9.672, 21.67], [1.373, 3.403, 21.64], [-1.083, 10.661, 24.524], [1.026, 4.445, 24.45], [1.017, 7.919, 24.537], [-5.229, 5.784, 24.484], [-3.854, 8.62, 24.513], [-1.809, 2.372, 24.524], [-1.808, 5.838, 24.514], [-3.873, 12.062, 24.485], [-1.437, 8.243, 25.919], [0.673, 2.001, 25.776], [-3.528, 4.078, 26.018], [2.741, 6.17, 25.939]]}}], "notes_on_the_results": {"notes": ["the search could add or remove atoms at the chemical potentials given, as if from a reservoir, and the interface energy includes what that gained; had the two crystals been their only source, with pure elements left over, the same cells would give 1.10 J/m², or less if those elements reacted in turn"]}, "run_times": ["structure search with the learned potential PET-MAD (153 atoms): 1,139 s on 16 vCPUs (AMD EPYC).", "r²SCAN relaxation in our DFT code (153 atoms): 496 s on 16 vCPUs (Intel Xeon).", "r²SCAN single point in our DFT code (153 atoms): 513 s on 60 vCPUs (AMD EPYC)."]}